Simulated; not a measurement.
{"formula": "SnO", "space_group": "P4/nmm", "property": "a dopant's or impurity's charge states, levels and formation energy", "of": {"defect": "Sc on Sn's site"}, "series": ["Guests on Sn's site in SnO (P4/nmm)", "Sc on Sn's site in different crystals"], "results": {"r²SCAN+rVV10": {"method": {"name": "r²SCAN+rVV10 supercell at one k-point, searched from several starting structures in PBEsol, corrected for its size, and set against HSE06's band edges, with the energies of the states that are stable or nearly so from a larger supercell of 100 atoms at four k-points", "program": "VASP 6.6.1 for the supercells and the alignment of the band edges, and our DFT code for the host's permittivities, gap in HSE06 and competing phases, with our own scripts for the search, the relaxations and the size correction", "known_error": "As it's run here, 16 levels of single donors were 0.12 eV from measured ones on average, or 39% of their mean depth. It gave no value for 4 more, which may be the harder ones. For impurities of all sorts it missed our pass mark in Ge, since it lacked over a fifth of the levels and it often mistook the change from one guest to another: 29 levels were 24% of the gap off on average, and mostly too high. The tests of the method as it's run here weren't blind: the calculation, and our rules for which values count, were refined after results on those cases had been seen, though nothing was fitted to them. With earlier builds and no larger supercell, a blind test missed our pass mark on 20 donors, whose depths were 0.15 eV from measured ones on average (75% of the mean depth). Formation energies were checked only for 8 interstitial 3d metals in Si, and were 0.43 eV (16%) from measured ones on average, and mostly too low.", "formation_energies": "They are VASP's, all lowered by 0.04 eV, which is our DFT code's difference from it on single points at a charge of +1, each with its own elements. That is because VASP's PAW files here are lighter."}, "values": {"host_band_gap_in_HSE06_eV": 0.27, "stable_charges": [1, 0], "further_charges_may_be_stable": true, "transition_levels": [{"charges": "+1/0", "rests_on": "a hydrogen-like model with r²SCAN's band mass", "above_valence_band_eV": 0.26, "below_conduction_band_eV": 0.01, "kind": "shallow donor"}], "formation_energy_with_fermi_level_at_valence_band_top_eV": {"+1": 1.72, "0": 1.99}, "formation_energy_with_fermi_level_in_mid_gap_eV": 1.86, "growth_for_these_energies": {"favours_the_defect": "most", "chemical_potentials_from_elements_at_0_K_eV": {"Sc": -5.4, "Sn": 0.0}, "in_equilibrium_with": ["the phases into which the crystal would decompose, in its place", "elemental Sn", "solid SnO₂ from the Materials Project", "solid Sc₂O₃ from the Materials Project"]}}, "bader_charges": {"method": "Bader's partition of r²SCAN+rVV10's density in our DFT code, on VASP's structures and spins, in units of e. They are usually much smaller than formal charges.", "by_the_cell's_charge": {"+1": {"guest": 2.01, "atom_that_it_replaces": 1.33, "nearest_neighbours": [{"element": "O", "count": 4, "mean_charge": -1.34, "in_the_perfect_crystal": -1.33}]}}}, "second_code": {"method": "Our DFT code repeated the stable states in r²SCAN+rVV10 as single points on VASP's structures and spins, with its own PAW files and its own energies of the elements. It then searched each for a lower electronic state, with the spin free and the atoms held. The structures, the band edges, any change in a larger supercell and any hydrogen-like estimate are taken from the first calculation, so those aren't checked.", "formation_energy_from_the_elements_in_mid_gap": {"VASP_eV": -3.5, "dft_eV": -3.54, "difference_as_percent": -1.2}, "search_by_charge": {"+1": "It found no state more than 0.05 eV lower."}}}, "HSE06": {"method": {"name": "HSE06 supercell at one k-point, with the atoms relaxed from where r²SCAN+rVV10 left them after a search in PBEsol, and corrected for its size, with r²SCAN+rVV10's changes of energy in a larger supercell of 100 atoms at four k-points", "program": "Our DFT code, after the semilocal runs in VASP 6.6.1, with our own scripts for the search, the relaxations and the size correction", "known_error": "As it's run here, 19 levels of single donors were 0.10 eV from measured ones on average, or 32% of their mean depth. It gave no value for 1 more, which may be the harder ones. For impurities of all sorts it missed our pass mark in Ge, since it lacked over a fifth of the levels and it often mistook the change from one guest to another: 30 levels were 24% of the gap off on average, and mostly too high. The tests of the method as it's run here weren't blind: the calculation, and our rules for which values count, were refined after results on those cases had been seen, though nothing was fitted to them. With an earlier build of VASP, no larger supercell and the atoms held, a blind test missed our pass mark on 20 donors, whose depths were 0.13 eV from measured ones on average (59% of the mean depth)."}, "values": {"host_band_gap_eV": 0.33, "stable_charges": [1, 0], "further_charges_may_be_stable": true, "transition_levels": [{"charges": "+1/0", "rests_on": "a hydrogen-like model with r²SCAN's band mass", "above_valence_band_eV": 0.32, "below_conduction_band_eV": 0.01, "kind": "shallow donor"}]}}, "DD-RSH-CAM": {"method": {"name": "DD-RSH-CAM supercell at one k-point, with the atoms relaxed from where r²SCAN+rVV10 left them after a search in PBEsol, and corrected for its size, with r²SCAN+rVV10's changes of energy in a larger supercell of 100 atoms at four k-points", "program": "Our DFT code, after the semilocal runs in VASP 6.6.1, with our own scripts for the search, the relaxations and the size correction", "known_error": "As it's run here, 20 levels of single donors were 0.15 eV from measured ones on average, or 50% of their mean depth, and mostly too deep. For impurities of all sorts it missed our pass mark in Ge, since it lacked over a fifth of the levels and it often mistook the change from one guest to another: 30 levels were 23% of the gap off on average, and mostly too high. The tests of the method as it's run here weren't blind: the calculation, and our rules for which values count, were refined after results on those cases had been seen, though nothing was fitted to them. With an earlier build of VASP, no larger supercell and the atoms held, a blind test missed our pass mark on 17 donors, whose depths were 0.19 eV from measured ones on average (79% of the mean depth)."}, "values": {"host_band_gap_eV": 0.56, "stable_charges": [1, 0], "further_charges_may_be_stable": true, "transition_levels": [{"charges": "+1/0", "rests_on": "a hydrogen-like model with r²SCAN's band mass", "above_valence_band_eV": 0.55, "below_conduction_band_eV": 0.01, "kind": "shallow donor"}]}}}, "agreement": "The functionals r²SCAN+rVV10, HSE06 and DD-RSH-CAM agree that this defect can turn positive (a donor level), and that it is stable at a charge of +1 and 0. A level counts here however deep it is, and needn't dope the crystal. Further charges may be stable in each. The one level that can be compared is (+1/0): r²SCAN+rVV10, HSE06 and DD-RSH-CAM make it shallow by the same hydrogen-like model, and differ by 2% of the gap. These results aren't independent: the hybrids start from r²SCAN+rVV10's structures and spins, or from each other's, and try no other charge, and r²SCAN+rVV10 takes HSE06's band edges.", "formation_energy_from_the_elements_in_mid_gap": {"about": "The guest comes from its element at 0 K, and any atom that it replaces returns to its own, so no compound limits their chemical potentials. The Fermi level is in the middle of HSE06's gap, and each method has its own lowest charge there. The elements have r²SCAN's structures and magnetic orders in each method, but for weak moments and moves worth under 0.05 eV, and any change that r²SCAN found in a larger supercell is added in each. Unless it's noted otherwise, the r²SCAN and rev-vdW-DF2 values are VASP's, shifted by our DFT code's difference from it on single points in r²SCAN. The HSE06 value comes from the same code and supercells as its levels, with no dispersion forces. The rev-vdW-DF2 value comes from single points in VASP on r²SCAN's structures and spins, at each charge within 0.5 eV of the lowest in r²SCAN. HSE06's and rev-vdW-DF2's formation energies haven't been checked against measurements. HSE06's value rests on elemental Sc, and a hybrid is poorly suited to a metal with partly filled d bands.", "r²SCAN+rVV10": {"program": "VASP, shifted towards our DFT code", "charge": 1, "energy_eV": -3.54}, "HSE06": {"program": "our DFT code", "charge": 1, "energy_eV": -3.76, "by_charge_with_fermi_level_at_valence_band_top_eV": {"+1": -3.93}}, "rev-vdW-DF2": {"program": "VASP, shifted towards our DFT code", "charge": 1, "energy_eV": -3.17}, "agreement": {"on_the_sign": "they agree", "spread_eV": 0.59, "spread_as_percent_of_the_mean_size": 17}}, "explaining_quantities": {"about": "These are for the first supercell, and the charges that came out stable, except those whose energy is only an estimate. Each functional relaxes from the last one's structure, and stops once it's predicted to gain under 8 meV more (16 in r²SCAN, after its first step), so distances may be a few hundredths of an Å off its own minimum, or still the last one's. One k-point can split bonds that should be equal, by as much as 6% for a soft centre in a narrow gap, and so a splitting of that size doesn't show a real distortion. A guest's move off its site may be false too. Orbitals are Kohn–Sham ones at the supercell's one k-point, which misses the band edges, and count from that functional's own valence-band top with no correction for the cell's charge, so they aren't transition levels. The nearest atoms needn't all be bonded.", "host_band_edges_on_r²SCAN+rVV10's_structure_with_the_mean_potentials_aligned": {"r²SCAN+rVV10": {"valence_band_top_eV": 0.0, "conduction_band_bottom_eV": 0.03}, "HSE06": {"valence_band_top_eV": -0.16, "conduction_band_bottom_eV": 0.11}}, "host_static_permittivity_in_r²SCAN_principal_values": [12.6, 22.2, 22.2], "r²SCAN+rVV10": {"moments_and_shares": "within VASP's atomic spheres", "nearest_atoms_of_the_replaced_atom_Å": {"O": [2.22, 2.22, 2.22, 2.22]}, "by_charge": {"+1": {"nearest_atoms_Å": {"O": [2.06, 2.06, 2.07, 2.07]}, "guest_off_its_site_Å": 0.25, "largest_move_of_a_host_atom_Å": 0.14, "the_cell's_moment_μB": 0, "highest_filled_orbital": {"eV": -0.43, "percent_on_the_guest": 2}, "lowest_empty_orbital": {"eV": 0.67, "percent_on_the_guest": 32}}}}, "HSE06": {"moments_and_shares": "Hirshfeld's and Voronoi's, in our DFT code", "nearest_atoms_of_the_replaced_atom_Å": {"O": [2.21, 2.21, 2.21, 2.21]}, "by_charge": {"+1": {"nearest_atoms_Å": {"O": [2.03, 2.04, 2.04, 2.04]}, "guest_off_its_site_Å": 0.31, "largest_move_of_a_host_atom_Å": 0.14, "the_cell's_moment_μB": 0, "highest_filled_orbital": {"eV": -0.49, "percent_on_the_guest": 2}, "lowest_empty_orbital": {"eV": 1.05, "percent_on_the_guest": 25}}}}, "DD-RSH-CAM": {"moments_and_shares": "Hirshfeld's and Voronoi's, in our DFT code", "nearest_atoms_of_the_replaced_atom_Å": {"O": [2.2, 2.2, 2.2, 2.2]}, "by_charge": {"+1": {"nearest_atoms_Å": {"O": [2.03, 2.04, 2.04, 2.04]}, "guest_off_its_site_Å": 0.3, "largest_move_of_a_host_atom_Å": 0.12, "the_cell's_moment_μB": 0, "highest_filled_orbital": {"eV": -0.47, "percent_on_the_guest": 2}, "lowest_empty_orbital": {"eV": 1.28, "percent_on_the_guest": 24}}}}}, "structure": {"host": {"relaxed_in": "r²SCAN+rVV10", "relaxed_by": "our DFT code", "origin_choice": 2, "cell": {"a": 3.795, "c": 4.767}, "sites": [["Sn", "2c", 0.25, 0.25, 0.2403], ["O", "2a", 0.75, 0.25, 0]], "starting_structure": "a measured one from the Crystallography Open Database"}, "defect_in_r²SCAN+rVV10": {"supercell_vectors_Å": [[7.589, -3.795, 4.767], [3.795, 7.589, -4.767], [-3.795, 7.589, 4.767]], "the_16_nearest_atoms_from_the_guest_by_charge_Å": {"+1": [["O", 1.88, -0.01, -0.85], ["O", -1.89, 0.02, -0.84], ["O", 0.02, 1.89, -0.84], ["O", -0.01, -1.89, -0.84], ["Sn", 1.91, 1.89, -2.05], ["Sn", -1.92, -1.91, -2.02], ["Sn", 1.9, -1.91, -2.05], ["Sn", -1.9, 1.91, -2.05], ["Sn", 1.83, 1.82, 2.75], ["Sn", -1.85, -1.83, 2.76], ["Sn", 1.82, -1.85, 2.77], ["Sn", -1.86, 1.83, 2.77], ["Sn", 3.81, -0.01, 0.26], ["Sn", -3.83, 0.02, 0.25], ["Sn", -0.01, -3.84, 0.24], ["Sn", 0.02, 3.84, 0.23]]}}}, "notes": {"on all the methods": ["Charges from +1 to −1 were calculated, in a supercell of 48 atoms whose images lie 9.7 Å apart. There, at one mean-value k-point, away from Γ, VASP relaxed 15 defect structures with PBEsol, and then, with r²SCAN+rVV10, the best at each charge that the defect held. A relaxation stops, often at its first step in the second functional, once it is predicted to gain under 4 meV more in the first or 8 meV in the second (16 after its first step), and that gain is counted. One that runs out of steps may have up to 50 meV left. The size correction (after Kumagai and Oba) uses a static permittivity of 13 to 22 by axis. That permittivity may not be converged. Of the structures in PBEsol, 8 began from random distortions, at charges of +1 and 0. Where PBEsol left other forms near the best there, the lowest few were relaxed in r²SCAN+rVV10 too. That stage found no clearly lower state that is counted.", "With so narrow a gap in r²SCAN the bands are far from parabolic, so the band mass is rough, and so is a shallow level's depth.", "Only the nearest neighbours are listed, so longer bonds may be left out.", "Every value leaves out spin–orbit coupling.", "The host was relaxed with its symmetry kept. On a coarser k-mesh that both codes took, VASP's gap with the supercell's PAW files differs from our DFT code's in HSE06 by +0.017 eV (+6.2%), and in DD-RSH-CAM by +0.030 eV (+8.4%).", "DD-RSH-CAM's share of exact exchange comes from the electronic permittivity in r²SCAN, and wasn't made self-consistent. Fitted to the screening in the random-phase approximation on r²SCAN's bands, its inverse range is 1.30 Å⁻¹.", "The search can still miss a lower structure. In 91 settled defects of a random sample, twelve further random starting structures at each charge that they held lowered the least energy at some Fermi level by over 0.1 eV in 11, in r²SCAN's first supercell. The median of those falls was 0.4 eV (17% of the gap), and the largest 1.9 eV. Counting unstable charges too, 27 of 424 states fell by over 0.1 eV. This record's values include no such further random structures.", "To scale any error here, 0.1 eV is 37% of this crystal's gap in HSE06. The tests and other runs of ours that the methods' notes cite mostly used earlier builds of the programs."], "on r²SCAN+rVV10": ["Aligned by the mean electrostatic potential, HSE06's valence-band top lies 0.16 eV below r²SCAN+rVV10's, and its conduction-band bottom 0.08 eV above r²SCAN+rVV10's, whose gap is 0.03 eV with the supercell's settings. Since its bands meet or nearly do, r²SCAN+rVV10's edges needn't be the same states as HSE06's, so whatever rests on them is rough. Unless it is said below, a deep level stays put while those edges move, so its depth changes by that edge's shift.", "With r²SCAN+rVV10, VASP also relaxed the states that are stable or nearly so in a larger supercell, of 100 atoms whose images lie 12.3 Å apart, and corrected them likewise. That changed their energies by +0.08 eV at +1 and +0.05 eV at 0. In that cell they and the perfect crystal were last relaxed with four k-points in place of one, which by itself changed their energies by up to 0.03 eV. But at 0 the run with four can't be used, as it didn't finish, moved the far atoms too or brought one of the defect's levels into a band. So the energy there is less sure, and takes that change from the nearest charge that has its own. The results include those changes, while the structures are the first cell's. Any other charge takes the change of the nearest one that was repeated. Counting from the valence-band top, the first cell alone gave (+1/0) shallow, about 0.011 eV from the conduction-band bottom by a hydrogen-like model.", "The level (+1/0) is shallow: no deeper state of its electron was found by a search that began in PBEsol, and a hydrogen-like model with a calculated band mass of 0.28 free-electron masses binds it by roughly 0.011 eV.", "At a charge of +1, it has 4 O at 2.07 Å, where Sn had 4 O at 2.22 Å, and lies 0.3 Å off the site.", "These energies put the crystal 40 meV per atom above its competing phases of other formulas, so it is taken as level with them, which narrows the chemical potentials' range or fixes them.", "Where Sc has a partly filled d or f shell, its levels are less sure, since r²SCAN misplaces such a shell. At a charge of −1 the extra electrons spread widely from each of the search's usual starting structures that settled in PBEsol, whose conduction band lies too low. So two distorted starting structures were relaxed again at a k-point where that band lies 0.36 eV higher. None gave a settled structure with those electrons localised in the gap. A DX centre isn't ruled out.", "With the Fermi level at the valence-band top, the formation energy is 3.41 eV at a charge of −1. By these runs that charge is never stable, and in a larger cell the defect may not keep it.", "O₂ is taken as no richer than at 1000 K and 1 bar, and all else is at 0 K.", "The chemical potentials rest on energies at 0 K in r²SCAN+rVV10, by our DFT code, of the elements, the host and any competing phases, each relaxed within its symmetry and searched for lower magnetic states in small cells. Those phases were picked from lists of known and predicted crystals by earlier calculations and learned potentials' estimates, so one may have been missed. Unmeasured cells that seem to be only the host with a little of the guest weren't counted."], "on HSE06": ["Our DFT code then relaxed the perfect cell and three of the defect's structures in HSE06, on the same lattice but without dispersion forces. The perfect cell's atoms moved by up to 0.02 Å, which gained 0.05 eV, and the defect's structures were given the same moves beforehand. The valence-band top and the gap of 0.33 eV are HSE06's by our DFT code for the crystal's own cell, whose atoms were relaxed likewise, but on a k-mesh and with its symmetry kept. That widened the gap by 0.06 eV.", "At each structure's end our DFT code searched for a lower electronic state, with the net spin free. The atoms were held in that search, so it can miss a state that is lower only once they have moved. For the states that count it found none more than 0.03 eV lower.", "With r²SCAN+rVV10, VASP also relaxed the states that are stable or nearly so in a larger supercell, of 100 atoms whose images lie 12.3 Å apart, and corrected them likewise. That changed their energies by +0.08 eV at +1 and +0.05 eV at 0. In that cell they and the perfect crystal were last relaxed with four k-points in place of one, which by itself changed their energies by up to 0.03 eV. But at 0 the run with four can't be used, as it didn't finish, moved the far atoms too or brought one of the defect's levels into a band. So the energy there is less sure, and takes that change from the nearest charge that has its own. HSE06 wasn't run in that cell, and its energies at those charges are given the same changes. Any other charge takes the change of the nearest one that was repeated.", "As the Fermi level rises through the gap, the defect's charge goes from +1 to 0. (+1/0) is shallow: no deeper state of its electron was found, and a hydrogen-like model with a calculated band mass of 0.28 free-electron masses binds it by roughly 0.011 eV. No negative state was found to be stable in the gap (though the crossing (+1/−1) lies only 0.49 eV inside the conduction band).", "Counting from the valence-band top, the study from r²SCAN+rVV10's energies, in HSE06's gap of 0.27 eV on r²SCAN's structure, has (+1/0) shallow, about 0.011 eV from the conduction-band bottom by a hydrogen-like model.", "At a charge of +1, it has 4 O at 2.04 Å, where Sn had 4 O at 2.21 Å, and lies 0.3 Å off the site.", "The defect's own relaxation in HSE06 gained 0.01 eV at +1, 0.01 eV at 0 and 0.01 eV at −1.", "Where Sc has a partly filled d or f shell, its levels are less sure, since its starting structures and spins come from semilocal functionals, and a hybrid too can misplace such a shell. At a charge of −1 the extra electrons spread widely from each of the search's usual starting structures that settled in PBEsol, whose conduction band lies too low. So two distorted starting structures were relaxed again at a k-point where that band lies 0.36 eV higher. None gave a settled structure with those electrons localised in the gap. A DX centre isn't ruled out.", "A shallow level's depth isn't the hybrid's own, since the model takes the mass and permittivity that the study in r²SCAN used."], "on DD-RSH-CAM": ["Our DFT code then relaxed the perfect cell and three of the defect's structures in DD-RSH-CAM, on the same lattice but without dispersion forces. The perfect cell's atoms moved by up to 0.03 Å, which gained 0.26 eV, and the defect's structures were given the same moves beforehand. The valence-band top and the gap of 0.56 eV are DD-RSH-CAM's by our DFT code for the crystal's own cell, whose atoms were relaxed likewise, but on a k-mesh and with its symmetry kept. That widened the gap by 0.20 eV. DD-RSH-CAM's share of exact exchange falls from 100% at short range to 13% at long range, which is the inverse of the crystal's electronic permittivity, and is half way between at 0.4 Å.", "At each structure's end our DFT code searched for a lower electronic state, with the net spin free. The atoms were held in that search, so it can miss a state that is lower only once they have moved. For the states that count it found none more than 0.03 eV lower.", "With r²SCAN+rVV10, VASP also relaxed the states that are stable or nearly so in a larger supercell, of 100 atoms whose images lie 12.3 Å apart, and corrected them likewise. That changed their energies by +0.08 eV at +1 and +0.05 eV at 0. In that cell they and the perfect crystal were last relaxed with four k-points in place of one, which by itself changed their energies by up to 0.03 eV. But at 0 the run with four can't be used, as it didn't finish, moved the far atoms too or brought one of the defect's levels into a band. So the energy there is less sure, and takes that change from the nearest charge that has its own. DD-RSH-CAM wasn't run in that cell, and its energies at those charges are given the same changes. Any other charge takes the change of the nearest one that was repeated.", "As the Fermi level rises through the gap, the defect's charge goes from +1 to 0. (+1/0) is shallow: no deeper state of its electron was found, and a hydrogen-like model with a calculated band mass of 0.28 free-electron masses binds it by roughly 0.011 eV. No negative state was found to be stable in the gap (though the crossing (+1/−1) lies only 0.36 eV inside the conduction band).", "Counting from the valence-band top, the study from r²SCAN+rVV10's energies, in HSE06's gap of 0.3 eV, has (+1/0) shallow, about 0.011 eV from the conduction-band bottom by a hydrogen-like model.", "At a charge of +1, it has 4 O at 2.04 Å, where Sn had 4 O at 2.20 Å, and lies 0.3 Å off the site.", "The defect's own relaxation in DD-RSH-CAM gained 0.01 eV at +1, 0.01 eV at 0 and 0.02 eV at −1.", "Where Sc has a partly filled d or f shell, its levels are less sure, since its starting structures and spins come from semilocal functionals, and a hybrid too can misplace such a shell. At a charge of −1 the extra electrons spread widely from each of the search's usual starting structures that settled in PBEsol, whose conduction band lies too low. So two distorted starting structures were relaxed again at a k-point where that band lies 0.36 eV higher. None gave a settled structure with those electrons localised in the gap. A DX centre isn't ruled out.", "A shallow level's depth isn't the hybrid's own, since the model takes the mass and permittivity that the study in r²SCAN used. In our tests on oxides of Zn, Cd or main-group metals, DD-RSH-CAM's gap was usually wider than the measured one, in nine of them by 0.7 eV on average. So this gap may be too wide, and levels may lie nearer one edge or both than is given."]}, "run_times": ["HSE06 single point, with a search for lower states, in our DFT code (48 atoms): 163 s on 8 vCPUs (AMD EPYC).", "HSE06 relaxation, with a search for lower states, in our DFT code, 4 runs (48 atoms): 127 to 1,150 s each on 8 vCPUs (AMD EPYC, Intel Xeon).", "HSE06 band edges of the host in our DFT code (4 atoms): 5 s on 16 vCPUs (AMD EPYC).", "HSE06 relaxation of the host's own cell in our DFT code (4 atoms): 30 s on 8 vCPUs (Intel Xeon).", "HSE06 band edges of the host in our DFT code (4 atoms): 15 s on 8 vCPUs (AMD EPYC).", "DD-RSH-CAM single point, with a search for lower states, in our DFT code (48 atoms): 249 s on 8 vCPUs (AMD EPYC).", "DD-RSH-CAM relaxation, with a search for lower states, in our DFT code, 4 runs (48 atoms): 233 to 653 s each on 8 vCPUs (AMD EPYC).", "DD-RSH-CAM band edges of the host in our DFT code (4 atoms): 12 s on 16 vCPUs (AMD EPYC).", "DD-RSH-CAM relaxation of the host's own cell in our DFT code (4 atoms): 20 s on 8 vCPUs (AMD EPYC).", "DD-RSH-CAM band edges of the host in our DFT code (4 atoms): 45 s on 8 vCPUs (Intel Xeon).", "HSE06 single point of a reference in our DFT code, 2 runs (2 atoms): 22 to 34 s each on 8 vCPUs (AMD EPYC).", "r²SCAN+rVV10 single point, with a search for lower states, in our DFT code, 2 runs (48 atoms): 29 to 64 s each on 8 vCPUs (AMD EPYC).", "r²SCAN+rVV10 single point of a reference in our DFT code, 2 runs (2 atoms): 4 to 15 s each on 8 vCPUs (AMD EPYC, Intel Xeon)."]}